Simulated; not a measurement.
{"formula": "Cs3Li2GaMo4O16", "space_group": "I-42d", "property": "orbital make-up of the electronic states", "method": {"name": "r²SCAN, with Löwdin's projections of the states", "program": "our DFT code", "known_error": "In our tests on 61 crystals, our DFT code and VASP agreed within 0.05 eV on a centre and 1 point on a share nine times in ten, but another choice of orbitals often changes a share by 10 to 60% of itself, and typically moves a centre by 0.1 eV, or by 0.3 for an early metal's d and 0.7 for a metal's p."}, "notes": ["Our DFT code projects the states on free atoms' orbitals, made orthogonal by Löwdin's method, and our own script averages over energy, so counts and shares are approximate.", "A shell's centre is the mean energy of the middle 80% of its filled states, over all its element's atoms, and its marks are the means around their 10% and 90% points. Its count includes its share of the bonds, so a formally empty shell has one too.", "What a shell has below the lowest energy that is counted, as in the 2s bands of N, O and F, is left out, so its count can be short.", "Energies are from the valence-band top, and states are counted down to −12 eV, or −17 for Cs 5p and Ga 4s. A shell may have gaps between its marks, so its centre is a mean and needn't be a level. Weight in a distant band can pull a mark far out, and the centre too.", "The shares of the highest filled and the lowest empty state are means over any states that are degenerate with them. Those within 0.3 eV can differ, since a flatter band nearby can outweigh that state.", "The rest of the states lies in shells that aren't named, such as most elements' outer s, or in no orbital, as between the atoms. Most metals' empty p shells aren't projected on, so their neighbours' counts and shares take in part of that weight.", "The empty d shell of Cs isn't projected on, so the other atoms' shares take in part of that weight.", "These states are calculated without spin–orbit coupling, which would split Cs 5p.", "The remaining notes are on the crystal's structure and ground state.", "In a wide-gap oxide of Ti, V, Nb, Ta, Mo or W, the gap in r²SCAN is typically 0 to 15% below the measured edge of absorption, by our tests."], "structure": {"cell": {"a": 12.19, "c": 12.201}, "sites": [["Cs", "4a", 0, 0, 0], ["Cs", "8d", 0.3634, 0.25, 0.125], ["Li", "8d", 0.8757, 0.25, 0.125], ["Ga", "4b", 0, 0, 0.5], ["Mo", "16e", 0.0975, 0.1507, 0.2779], ["O", "16e", 0.0316, 0.6594, 0.0344], ["O", "16e", 0.071, 0.681, 0.4456], ["O", "16e", 0.084, 0.589, 0.6642], ["O", "16e", 0.1583, 0.2196, 0.9621]], "relaxed_in": "r²SCAN", "starting_structure": "a calculated one from the Materials Project"}, "values": {"filled_shells": {"Cs 5p": {"electrons_per_atom": 5.9, "centre_eV": -5.4, "lower_mark_eV": -5.6, "upper_mark_eV": -4.2}, "Ga 4s": {"electrons_per_atom": 0.4, "centre_eV": -6.01, "lower_mark_eV": -6.1, "upper_mark_eV": -4.3}, "Ga 4p": {"electrons_per_atom": 0.8, "centre_eV": -3.72, "lower_mark_eV": -5.4, "upper_mark_eV": -1.4}, "Mo 4d": {"electrons_per_atom": 3.4, "centre_eV": -3.15, "lower_mark_eV": -4.2, "upper_mark_eV": -2.5}, "O 2p": {"electrons_per_atom": 4.8, "centre_eV": -1.55, "lower_mark_eV": -3.7, "upper_mark_eV": -0.2}}, "shares_within_0.3_eV_of_the_valence_band_top_percent": {"O 2p": 98, "the rest": 2}, "shares_within_0.3_eV_of_the_conduction_band_bottom_percent": {"Mo 4d": 53, "O 2p": 33, "Ga 4s": 3, "Ga 4p": 1, "the rest": 10}, "shares_of_the_highest_filled_state_percent": {"O 2p": 98, "the rest": 2}, "shares_of_the_lowest_empty_state_percent": {"Mo 4d": 49, "O 2p": 26, "Ga 4s": 8, "the rest": 18}}, "ground_state": {"method": "r²SCAN", "program": "our DFT code", "energy_above_hull_meV_per_atom": 2, "magnetic_order": "none"}, "notes_on_the_results": {"notes": ["The highest energy at which Cs 5p holds most of the states is −5.16 eV, and the next band begins 0.90 eV above that."]}, "run_times": {"this_property": ["Our DFT code, r²SCAN single point with density of states (52 atoms, 3×3×3 k-mesh, 7×7×7 k-mesh for the density of states): 3.5 min on 16 vCPUs (AMD EPYC)."]}}